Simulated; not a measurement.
{"formula": "RbCu2VS4", "space_group": "Ama2", "property": "point defect", "of": {"defect": "Mg on Cu's site", "site": ["Cu", "4a", 0, 0, 0.2629]}, "method": {"name": "r²SCAN supercell at one k-point, searched from several starting structures in PBEsol, corrected for its size, and set against HSE06's band edges", "program": "VASP 6.6.1, with our DFT code for the band edges and the permittivity, and pydefect 0.10.1 for the correction"}, "notes": ["Charges from +1 to −1 were calculated, in a supercell of 64 atoms whose images lie 12.1 Å apart. There, at one mean-value k-point, away from Γ, VASP relaxed eleven defect structures with PBEsol, and then, with r²SCAN, the best at each charge that the defect held. A relaxation stops, often at its first step in the second functional, once it is predicted to gain under 4 meV more in the first or 8 meV in the second, and that gain is counted. One that runs out of steps may have up to 50 meV left. The size correction (after Kumagai and Oba) uses a static permittivity of 7.5 to 8.7 by axis. Of two sites it is on the one that is lowest at a charge of +1, by 0.05 eV in PBEsol. Its other charges were started only there, and on another site its levels may differ.", "Only the nearest neighbours are listed, so longer bonds may be left out.", "The remaining notes are on the crystal's structure and ground state.", "r²SCAN puts Cu's and Ag's filled d levels too high, so such a compound's gap is typically 0.6 to 1.1 eV too narrow, and can close."], "caution": "Some of these results are doubtful; see the notes after them.", "values": {"host_band_gap_eV": 2.15, "stable_charges": [1, 0], "transition_levels": [{"charges": "+1/0", "above_valence_band_eV": 1.03, "below_conduction_band_eV": 1.12}], "formation_energy_with_fermi_level_at_valence_band_top_eV": {"+1": 0.12, "0": 1.15}, "formation_energy_with_fermi_level_in_mid_gap_eV": 1.15, "growth_for_these_energies": {"favours_the_defect": "most", "chemical_potentials_from_elements_at_0_K_eV": {"Mg": -2.23, "Cu": 0.0}, "in_equilibrium_with": ["elemental Cu", "solid Rb₂CuVS₄ from the Materials Project", "solid MgS from the Materials Project", "solid V₃S₄ from the Materials Project"]}, "unpaired_electrons": {"+1": 0, "0": 1}, "capture_of_a_carrier": {"charge_before": 1, "captures": "electron", "zero_phonon_line_eV": 1.12, "relaxation_energy_eV": 0.19, "mean_phonon_energy_meV": 37, "huang_rhys_factor": 5.1, "classical_barrier_to_nonradiative_capture_eV": 1.15, "emission_peak_if_radiative_eV": 0.93, "emission_width_at_300_K_eV": 0.25}}, "structure": {"cell": {"a": 7.404, "b": 18.397, "c": 5.391}, "sites": [["Rb", "4b", 0.25, 0.1826, 0], ["Cu", "4a", 0, 0, 0.2629], ["Cu", "4b", 0.25, 0.396, 0.2464], ["V", "4b", 0.25, 0.3934, 0.7468], ["S", "4b", 0.25, 0.2991, 0.5096], ["S", "4b", 0.25, 0.4927, 0.5137], ["S", "8c", 0.0095, 0.3942, 0.9814]], "relaxed_in": "r²SCAN", "starting_structure": "a measured one from the Crystallography Open Database"}, "ground_state": {"method": "r²SCAN", "program": "our DFT code", "energy_above_hull_meV_per_atom": 0, "magnetic_order": "none"}, "notes_on_the_results": {"notes": ["Aligned by the mean electrostatic potential, HSE06's valence-band top lies 0.53 eV below r²SCAN's, and its conduction-band bottom 0.34 eV above r²SCAN's, whose gap is 1.28 eV with the supercell's settings. Unless it is said below, a deep level stays put while those edges move, so its depth changes by that edge's shift.", "No negative state was found to be stable in the gap (though the crossing (0/−1) lies only 0.02 eV inside the conduction band).", "At a charge of +1, it has 4 S at 2.40 to 2.46 Å, where Cu had 4 S at 2.28 Å and 2 V at 2.70 Å (of which 2 V are now 2.95 Å away), and lies 0.3 Å off the site. At a charge of 0, with one unpaired electron and 79% of the atoms' spin on two V, it has 4 S at 2.39 to 2.45 Å, where Cu had 4 S at 2.28 Å and 2 V at 2.70 Å (of which 2 V are now 2.99 Å away), and lies 0.3 Å off the site.", "At a charge of +1 the defect can capture an electron from the conduction-band bottom, which frees 1.12 eV. The atoms then move, by 1.7 amu^½ Å in mass-weighted distance, and give 0.19 eV to phonons, so the emission peaks at 0.93 eV. Of that relaxation, 0.10 eV is the correction for the cell's size, mostly for the ions' polarisation beyond it. The motion and its forces are only those within the cell. By the forces that set off that motion, the phonons' mean energy is 37 meV, and so the Huang–Rhys factor is 5.1. That makes the band 0.20 eV wide at half its height in the cold, and 0.25 eV at 300 K. The two states' parabolas cross 1.2 eV up, which is the classical barrier to capture without light. Any error in HSE06's gap passes into these energies. Stiff modes rule the phonons' mean energy, so the Huang–Rhys factor is a lower bound. In our tests in GaN, this method's emission peaks were 0.15 to 0.9 eV too low.", "These numbers aren't settled, and are only for information. With the Fermi level at the valence-band top, the formation energy came out at 3.32 eV at a charge of −1."], "on_the_method": {"known_error": "Twenty donors' levels were 0.15 eV from measured ones on average, but the seven deeper than 0.1 eV were 0.4 off and the worst 1.4; formation energies were 0.5 eV off for Schottky and Frenkel pairs, nearly all in halides, and a like calculation of neutral oxygen vacancies was 0.8 eV off."}}, "run_times": {"this_property": ["Our DFT code, r²SCAN single point (16 atoms, 36 k-points): 36 s on 4 vCPUs (Intel Xeon Platinum 8259CL).", "Our DFT code, HSE06 single point with band energies (16 atoms, 48 k-points, bands at 1 k-point): 4.1 min on 16 vCPUs (AMD EPYC).", "Our DFT code, r²SCAN single point with band energies (16 atoms, 48 k-points, bands at 4 k-points): 18 s on 4 vCPUs (AMD EPYC).", "Our DFT code, r²SCAN DFPT Γ-point phonons, permittivity and Born charges with their ground state (16 atoms, 72 k-points, further k-points of its own for the field's response): 4.0 min on 4 vCPUs (AMD EPYC 9R45).", "pydefect, finite-size charge corrections, 12 runs: 2 to 3 s each on 4 vCPUs (AMD EPYC), summing to 26 s.", "Its runs, timed or not, include those on the perfect crystal, and any on an element, but not those behind its hull of competing phases."]}}